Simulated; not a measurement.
{"formula": "Tl", "space_group": "P6_3/mmc", "property": "relaxed structure and ground state", "method": {"name": "optB88-vdW", "program": "VASP 6.6.1", "in_general": "The crystal is relaxed with density functional theory in VASP, a plane-wave PAW code, using optB88-vdW, a nonlocal van der Waals functional, with spin. DFT starts from a learned potential's guess (PET-MAD or PET-OMat) where that lies near the starting structure, and from the starting structure too where the guess goes far. A few collinear magnetic orders are tried wherever a moment survives, and the relaxation keeps the starting symmetry unless such an order lowers it. All this is at 0 K, for perfectly ordered crystals, without zero-point energy, spin–orbit coupling or a Hubbard U. VASP gives the energies, forces and stresses, and our own optimiser moves the atoms and the cell, with the stress corrected for the finite cutoff."}, "structure": {"cell": {"a": 3.561, "c": 5.604}, "sites": [["Tl", "2c", "1/3", "2/3", 0.25]], "relaxed_in": "optB88-vdW", "starting_structure": "a measured one from the Crystallography Open Database", "before_relaxation": {"space_group": "P6_3/mmc", "cell": {"a": 3.456, "c": 5.525}, "sites": [["Tl", "2c", "1/3", "2/3", 0.25]]}}, "values": {"volume_Å3_per_atom": 30.76, "density_g_per_cm3": 11.03, "formation_energy_eV_per_atom": 0.0, "band_gap_eV": 0.0, "magnetic_order": "none"}, "measured": ["Measured at 297 K: a = 3.456 Å and c = 5.525 Å (Wyckoff, Crystal Structures, volume 1, 1963; COD 9008519). The relaxed volume is 7.7% larger."], "notes_on_the_results": {"notes": ["Relaxed Tl: space group P6_3/mmc, 2 atoms in the primitive cell, 30.76 Å³ per atom, 11.03 g/cm³", "Neighbours: Tl has 12 Tl (6 at 3.48 and 6 at 3.56 Å) [anticuboctahedron].", "Formation energy: 0.000 eV per atom, from hcp Tl (space group P6_3/mmc).", "Magnetism: no moments survive from a start with parallel spins.", "Band gap (optB88-vdW): none, so it is a metal. The density of states at the Fermi level, averaged over about 0.1 eV, is 0.44 per eV per atom."]}, "run_times": {"this_calculation": ["VASP, optB88-vdW single point (2 atoms, 100 k-points, spin-polarised, light settings): 18 s on 16 vCPUs (AMD EPYC).", "The learned potential PET-OMat, finite-difference Hessian to precondition DFT's relaxation, 2 runs (2 atoms): 9 to 13 s each on 4 vCPUs (AMD EPYC).", "VASP, optB88-vdW relaxation, 2 runs (2 atoms, 5 steps): 80 s (1,008 k-points) and 2.3 min (2,250 k-points) on 16 vCPUs.", "VASP, optB88-vdW single point with band energies (2 atoms, 847 k-points, bands at 174 k-points): 38 s on 16 vCPUs (AMD EPYC).", "Together these used 75 vCPU-minutes."]}}